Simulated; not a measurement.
{"formula": "MnInSn2S5", "space_group": "P2_1", "property": "Bader charges", "method": {"name": "r²SCAN+rVV10, with Bader's analysis of the density", "program": "our DFT code", "known_error": "In our tests on over 100 crystals, our DFT code's and VASP's mean charges of an element differed by 0.01 e in the median, and by about 0.3 e at most, in perchlorates, where our DFT code's match a calculation with all the electrons."}, "notes": ["Sites are numbered by element in the order of the structure's list, and are given only where an element's atoms differ by 0.05 e or more.", "A Bader charge is not an oxidation state: in a salt it's usually smaller, and in an alloy it also counts how the atoms share the space.", "Our own script averages the atoms' charges, and gives any maximum of the density on a bond between two like atoms of a non-metal or metalloid to those atoms.", "The values leave out spin–orbit coupling.", "The remaining notes are on the crystal's structure and ground state.", "Without a U, the gap in r²SCAN+rVV10 of a compound with moments on an open d shell can be several times too narrow.", "r²SCAN+rVV10 can choose the wrong magnetic order, or give one to a crystal that really has none."], "caution": "The crystal's structure or ground state is in some doubt; see the notes after the results.", "structure": {"cell": {"a": 3.763, "b": 13.589, "c": 8.516, "beta": 96.21}, "sites": [["Mn", "2a", 0.201, 0, 0.3165], ["In", "2a", 0.3214, 0.3311, 0.8965], ["Sn", "2a", 0.0934, 0.668, 0.8284], ["Sn", "2a", 0.1866, 0.5224, 0.3141], ["S", "2a", 0.1755, 0.6956, 0.1278], ["S", "2a", 0.1793, 0.9589, 0.0509], ["S", "2a", 0.2733, 0.1103, 0.5274], ["S", "2a", 0.2946, 0.4037, 0.6096], ["S", "2a", 0.4183, 0.2895, 0.2078]], "relaxed_in": "r²SCAN+rVV10", "starting_structure": "a calculated one from the Alexandria database"}, "values": {"mean_charges_e": {"Mn": 1.17, "In": 1.44, "Sn": 1.06, "S": -0.95}, "charges_of_unlike_sites_e": {"Sn1": 1.03, "Sn2": 1.09, "S1": -0.96, "S2": -0.96, "S3": -0.94, "S4": -0.98, "S5": -0.9}, "mean_basin_volumes_Å3": {"Mn": 11.6, "In": 15.1, "Sn": 23.5, "S": 28.4}}, "ground_state": {"method": "r²SCAN+rVV10", "program": "our DFT code", "energy_above_hull_meV_per_atom": 111, "magnetic_order": "antiferromagnetic"}, "notes_on_the_results": {"notes": ["The remaining notes are on the crystal's structure and ground state.", "The crystal's relaxation began in space group Cmc2_1 with 18 atoms in the primitive cell, and didn't keep that symmetry.", "Against the structure on which the magnetic orders were first compared, the lowest one's relaxation strains the crystal by up to 6.0% and shifts atoms by up to 0.90 Å."]}, "run_times": {"this_property": ["Our DFT code, r²SCAN+rVV10 single point with Bader charges (36 atoms, 120 k-points, spin-polarised): 6.1 min on 16 vCPUs (AMD EPYC)."]}}